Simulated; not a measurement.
{"formula": "LiTaIr2", "space_group": "Fm-3m", "property": "Bader charges", "method": {"name": "r²SCAN, with Bader's analysis of the density", "program": "our DFT code", "known_error": "In our tests on over 100 crystals, our DFT code's and VASP's mean charges of an element differed by 0.01 e in the median, and by about 0.3 e at most, in perchlorates, where our DFT code's match a calculation with all the electrons."}, "notes": ["A Bader charge is not an oxidation state: in a salt it's usually smaller, and in an alloy it also counts how the atoms share the space.", "Our own script averages the atoms' charges, and gives any maximum of the density on a bond between two like atoms of a non-metal or metalloid to those atoms.", "Electrons between the atoms, as in an electride, count as an atom's unless the density has a maximum there.", "The values leave out spin–orbit coupling."], "values": {"mean_charges_e": {"Li": 0.84, "Ta": 1.68, "Ir": -1.26}, "mean_basin_volumes_Å3": {"Li": 2.8, "Ta": 11.9, "Ir": 21.2}}, "structure": {"cell": {"a": 6.116}, "sites": [["Li", "4a", 0, 0, 0], ["Ta", "4b", 0.5, 0.5, 0.5], ["Ir", "8c", 0.25, 0.25, 0.25]], "relaxed_in": "r²SCAN", "starting_structure": "a calculated one from the Materials Project"}, "ground_state": {"method": "r²SCAN", "program": "our DFT code", "energy_above_hull_meV_per_atom": 0, "magnetic_order": "none"}, "run_times": {"this_property": ["Our DFT code, r²SCAN single point with Bader charges (4 atoms, 15×15×15 k-mesh): 12 s on 4 vCPUs (Intel Xeon)."]}}